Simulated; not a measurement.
{"formula": "Cs2EuI4", "space_group": "I4/mmm", "property": "refractive index and optical absorption", "method": {"name": "r²SCAN+rVV10 by independent particles, moved to HSE06's gap, without excitons, local fields, phonons or spin–orbit coupling", "program": "dft", "known_error": "We have no test on magnets, and in our tests on 54 other crystals with direct gaps over 1.2 eV, it missed the refractive index measured below the gap by 3% on average."}, "notes": ["The onsets share the error of HSE06's gap. In our tests on three rock-salt chalcogenides of divalent europium, HSE06's gap was 1 to 1.5 eV narrower than the measured one, and we have no test on its other compounds.", "The remaining notes are on the crystal's structure and ground state.", "r²SCAN can make the volume of a compound of divalent Eu 5% too small.", "r²SCAN puts europium's filled 4f states too high, so the real gap may be much wider than r²SCAN's.", "With spin–orbit coupling a gap in r²SCAN+rVV10 is usually too narrow, so it needn't be nearer the real one than the gap without.", "r²SCAN+rVV10 can choose the wrong magnetic order, or give one to a crystal that really has none."], "caution": "Some of these results are doubtful; see the notes after them.", "structure": {"cell": {"a": 6.237, "c": 19.141}, "sites": [["Cs", "4e", 0, 0, 0.3626], ["Eu", "2a", 0, 0, 0], ["I", "4c", 0, 0.5, 0], ["I", "4e", 0, 0, 0.1671]], "relaxed_in": "r²SCAN+rVV10", "starting_structure": "a calculated one, made by putting other elements into a structure from the Materials Project or the Crystallography Open Database and relaxing it with the learned potential PET-OMat"}, "values": {"refractive_index_at_long_wavelengths": 1.71, "electronic_permittivity": 2.92, "refractive_index_at_589_nm": 1.75, "refractive_index_at_589_nm_by_polarisation": {"across c": 1.75, "along c": 1.74}, "birefringence_at_long_wavelengths": 0.007, "birefringence_at_589_nm": 0.016, "abbe_number": 22, "onset_of_direct_absorption_at_1_per_μm_eV": 3.02, "onset_above_band_gap_eV": 0.01, "onset_of_direct_absorption_at_10_per_μm_eV": 3.88, "direct_absorption_at_589_nm_per_μm": 0, "efficiency_of_an_ideal_solar_cell_0.5_μm_thick_by_direct_absorption_percent": 3.8}, "ground_state": {"method": "r²SCAN+rVV10", "program": "dft", "energy_above_hull_meV_per_atom": 47, "magnetic_order": "ferromagnetic", "kind_of_order_is_decided_in_this_method": false}, "notes_on_the_results": {"notes": ["Every transition is moved up by 2.03 eV, which makes the least direct gap 3.01 eV, as in HSE06. That is also its band gap.", "The transition across r²SCAN+rVV10's least direct gap, at Γ, is weak: its Kane energy 2|p|²/m is 0.19 eV, as a mean over polarisations (0.28 across c and 0.00 along c). That is summed over the 3 transitions within about 0.03 eV of the lowest. No transition at that point up to 3.0 eV higher has a mean Kane energy of 1 eV.", "Some polarisation reaches 1 per μm at 3.01 eV, and at 3.67 eV all of them do, a spread of 0.66 eV. By axis, it is first reached at 3.01 eV across c and 3.67 eV along c. In between, the strongest absorption falls back to 1.9 per μm, at 3.59 eV.", "Up to 10 eV, the mean ε₂, smoothed by 0.1 eV, has peaks of 0.72 at 3.9 eV, 0.37 at 4.9 eV and 5.1 at 9.3 eV.", "Sunlight (AM1.5G) offers 1.8 mA/cm² above the band gap of 3.01 eV, of which a film 500 nm thick on a mirror, with no reflection at its front, absorbs 1.5. With only the radiative loss of a perfect absorber with that gap, a film's efficiency would be 3.8%. That is as uncertain as the absorption near the edge.", "The shift exceeds the gap that it corrects, so the strength of the absorption near the edge is uncertain. Where that absorption is strong, the index is uncertain too, even at long wavelengths. In a magnet one shift for all transitions is crude, and those within an ion's own shell, which colour many such crystals, are missing. If p, d or f levels of I form a band edge, spin–orbit coupling mixes them, which can brighten a weak or forbidden transition, though not one that parity forbids, and can shrink the spread between polarisations. r²SCAN+rVV10 misplaces the f levels of Eu, so the transitions from or to them are unreliable.", "Spin–orbit coupling, which is left out, narrows the band gap by an estimated 0.30 eV, and may move the onsets by as much. The Abbe number would be lower, with the edge so near to blue light.", "The remaining notes are on the crystal's structure and ground state.", "The magnetic order is undecided, since the lowest states are too close to rank with confidence.", "The gap depends on the order: in r²SCAN+rVV10 and on the same k-points, another state, with opposed spins and no net moment, has a gap that is 0.25 eV wider."]}, "run_times": {"this_property": ["HSE06 single point with band energies (7 atoms, 32 k-points, bands at 2 k-points, spin-polarised): 39 s on 16 vCPUs (Intel Xeon).", "r²SCAN+rVV10 single point with independent-particle optics (7 atoms, 128 k-points, 64-point k-mesh for the optics, 127 bands, k·p interpolation between the k-points, spin-polarised): 1.8 min on 4 vCPUs (Intel Xeon).", "r²SCAN+rVV10 single point with independent-particle optics (7 atoms, 128 k-points, 1 k-point for the optics, 27 empty bands, spin-polarised): 1.7 min on 4 vCPUs (Intel Xeon).", "Together these used 24 vCPU-minutes."]}}